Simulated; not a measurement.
{"formula": "Mn2P", "space_group": "Pnma", "property": "relaxed structure and formation energy", "method": {"name": "r²SCAN", "program": "dft", "known_error": "On magnetic metals in our tests, it missed measured formation enthalpies by 0.08 eV per atom and volumes by 2% on average. Its competing phases and elements may have used any of our builds. Put on one zero, their energies agreed within 0.13 meV per atom in nine of ten, but about one magnetic run in fifty ended in another state."}, "notes": ["A learned potential took the relaxation's first steps, and DFT finished it. No distortion of lower symmetry was looked for, except any that an order of spins or orbitals brings, so the crystal may be unstable against one.", "The hull is built from a list of measured and predicted phases of these elements, in the same method. Most of those were relaxed by a learned potential and then loosely by DFT, which in a few left the potential's cell as it was.", "In our tests the cohesive energies of 22 transition metals missed by 0.4 eV per atom on average, and a compound carries its elements' errors in proportion.", "The states at the Fermi level are averaged over about 0.1 eV.", "A label such as Mn1 counts that element's sites, in the structure's order.", "The formation energy is relative to antiferromagnetic δ-Mn (lower in r²SCAN than its usual form) and black P (measured enthalpies usually start from red P or else from white P, which lies higher).", "r²SCAN can give a metal moments that are too large, or that the real one lacks, and can choose the wrong order.", "r²SCAN's large moments on Mn made several metals' volumes over 5% too large in our tests."], "caution": "Some of these results are doubtful; see the notes after them.", "values": {"formation_energy_eV_per_atom": -0.553, "energy_above_hull_meV_per_atom": 0, "cohesive_energy_eV_per_atom": 3.83, "band_gap_eV": 0.0, "states_at_fermi_level_per_eV_per_atom": 0.25, "unenhanced_sommerfeld_coefficient_mJ_per_K2_per_mol_of_atoms": 0.59, "density_g_per_cm3": 6.5, "volume_Å3_per_atom": 11.99, "magnetic_order": "ferromagnetic", "kind_of_order_is_decided_in_this_method": false, "net_moment_μB_per_formula_unit": 5.1, "dimensions_of_bonding": 3, "is_polar": false, "nearest_neighbours_Å": {"Mn–P": 2.26}, "neighbours": {"Mn1": "5 P (2 at 2.47, 2 at 2.51 and 1 at 2.53 Å) and 8 Mn at 2.68 to 2.92 Å", "Mn2": "4 P (1 at 2.26, 2 at 2.27 and 1 at 2.36 Å) and 8 Mn at 2.54 to 2.92 Å [MnP₄ tetrahedron, angles 94 to 120°]", "P": "9 Mn at 2.26 to 2.53 Å"}, "lowest_mixture_of_other_formulas": [{"formula": "Mn12P7", "space_group": "P-6", "share_of_atoms": 0.704, "formation_energy_eV_per_atom": -0.539, "structure_is_by_analogy": true}, {"formula": "Mn3P", "space_group": "P4_2/n", "share_of_atoms": 0.296, "formation_energy_eV_per_atom": -0.412, "structure_is_by_analogy": true}], "energy_above_that_mixture_meV_per_atom": -52}, "measured": ["Measured on Mn2P (P-62m): Sommerfeld coefficient 7.9 mJ/(K² mol of atoms) (by adiabatic calorimetry).", "Measured on Mn2P (P-62m): band gap 0 eV (a metal, no gap).", "Measured on Mn2P (P-62m): density 6.33 g/cm³.", "Measured on Mn2P (phase not stated): density 6.32 g/cm³ (hexagonal).", "Measured on Mn2P (P-62m): volume 12.26 Å³/atom (diffraction)."], "structure": {"cell": {"a": 6.092, "b": 3.322, "c": 7.111}, "sites": [["Mn", "4c", 0.0369, 0.25, 0.1644], ["Mn", "4c", 0.139, 0.25, 0.5637], ["P", "4c", 0.2605, 0.25, 0.8643]], "relaxed_in": "r²SCAN", "before_relaxation": {"source": "a calculated one from the Open Quantum Materials Database", "space_group": "Pnma", "cell": {"a": 5.998, "b": 3.331, "c": 7.08}, "sites": [["Mn", "4c", 0.039, 0.25, 0.1661], ["Mn", "4c", 0.14, 0.25, 0.5625], ["P", "4c", 0.2579, 0.25, 0.8641]]}}, "notes_on_the_results": {"notes": ["Through its 5 P, Mn1 shares edges with 12 Mn, and corners with 16 Mn (Mn–P–Mn 110 to 139°). Through its 4 P, Mn2 shares edges with 8 Mn, and corners with 16 Mn (Mn–P–Mn 94 to 138°).", "The Mn₃P in the mixture lies 21 meV per atom below a measured form, which is in space group I-4 (COD 1537683).", "Another structure of this formula, a measured one (COD 1539073) in space group P-62m, lies 18 meV per atom above the crystal.", "The relaxed crystal is itself among the listed phases, one built by analogy with a form of V₂P.", "The magnetic order is undecided, since the lowest states are too close to rank with confidence.", "Its electrons could fill whole bands, but these overlap the next by at least 0.76 eV."]}, "run_times": {"relaxation_and_ground_state": ["The learned potential PET-OMat, first guess at the structure, which DFT may not use (12 atoms): 13 s on 4 vCPUs (AMD EPYC).", "r²SCAN single point, 14 runs (12 atoms, spin-polarised): from 11 s (72 k-points) to 31 s (240 k-points, light settings) on 4 vCPUs (AMD EPYC), summing to 4.9 min.", "r²SCAN single point, 15 runs (spin-polarised): from 7 s (12 atoms, 200 k-points, light settings) to 15 s (24 atoms, 120 k-points, light settings) on 16 vCPUs (AMD EPYC), summing to 2.9 min.", "r²SCAN relaxation, 8 runs (12 atoms, spin-polarised): from 7 s (270 k-points, 2 steps) to 30 s (270 k-points, 11 steps) on 16 vCPUs (AMD EPYC), summing to 2.3 min.", "r²SCAN single point with band energies, 5 runs (12 atoms, 600 k-points, spin-polarised): from 12 s (bands at 10 k-points) to 30 s (bands at 418 k-points) on 16 vCPUs (AMD EPYC), summing to 1.9 min.", "Together these used 2.2 vCPU-hours."]}}